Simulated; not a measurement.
{"formula": "Hf5Bi4", "space_group": "I4/m", "property": "magnetic ground state among collinear orders", "method": {"name": "r²SCAN+rVV10", "program": "dft", "known_error": "On metals with no moment on V to Ni or in an f shell in our tests, it told rightly whether a magnet has a net moment or is an antiferromagnet in 4 of 7, gave moments to 7 of 18 that have no magnetic order, and made weak magnets' moments several times too large. Its competing phases and elements may have used any of our builds. Put on one zero, their energies agreed within 0.13 meV per atom in nine of ten, but about one magnetic run in fifty ended in another state."}, "notes": ["The moments are spins alone, and a site's is that within a sphere whose radius is about 0.4 of its atom's shortest bond.", "A label such as Hf1 counts that element's sites, in the structure's order.", "The values with spin–orbit coupling rest on a further run, with no atom moved and the spins started along c. All the others leave it out.", "r²SCAN+rVV10 can give a metal moments that are too large, or that the real one lacks, and can choose the wrong order."], "caution": "Some of these results are doubtful; see the notes after them.", "values": {"magnetic_order": "ferromagnetic", "kind_of_order_is_decided_in_this_method": true, "net_moment_μB_per_formula_unit": 1.93, "magnetisation_T": 0.097, "site_moments_μB": {"Hf1": 0.43, "Hf2": 0.19}, "spin_polarisation_at_fermi_level_percent": -16, "with_spin_orbit": {"sizes_of_spin_moments_μB": {"Hf": {"from": 0.18, "to": 0.43}}, "net_spin_moment_μB_per_formula_unit": 1.85}, "without_it_on_the_same_k_points": {"sizes_of_spin_moments_μB": {"Hf": {"from": 0.19, "to": 0.44}}, "net_spin_moment_μB_per_formula_unit": 1.94}, "list_of_orders": [{"order": "parallel spins", "energy_meV_per_magnetic_atom": 0}, {"order": "another order (0.3 μB on only 1/5 of the Hf)", "energy_meV_per_magnetic_atom": 15.8}, {"order": "another order (0.2 μB on only 1/5 of the Hf)", "energy_meV_per_magnetic_atom": 32}, {"order": "spins opposed in all of the Hf1–Hf1 pairs at 3.92 Å (0.4 μB on only 1/5 of the Hf)", "energy_meV_per_magnetic_atom": 32}]}, "structure": {"cell": {"a": 10.853, "c": 3.937}, "sites": [["Hf", "2a", 0, 0, 0], ["Hf", "8h", 0.315, 0.3737, 0], ["Bi", "8h", 0.0531, 0.2903, 0]], "relaxed_in": "r²SCAN+rVV10", "starting_structure": "a calculated one from the Alexandria database"}, "ground_state": {"method": "r²SCAN+rVV10", "program": "dft", "energy_above_hull_meV_per_atom": 37}, "notes_on_the_results": {"notes": ["By their coarse meshes of k-points, the list's energies can be several meV off.", "The polarisation is averaged over about 0.1 eV, and is negative since it favours the minority spin.", "This is the lowest state found from eight collinear starts. The list's distances and energies, per magnetic atom, are from rougher runs with fewer k-points, on the structure relaxed from parallel spins. With the full k-points, and relaxed only where that promised a gain, the best other state lies 23 meV per magnetic atom higher. Most of the moment lies outside the spheres of the atoms that count as magnetic, so these energies aren't couplings between those atoms' spins. The list leaves out the state without moments, which lies at +38. The atoms that count as magnetic here are 1/5 of the Hf."]}}